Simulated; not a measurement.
{"formula": "TiZnGaAl", "space_group": "Pmmm", "property": "relaxed structure and formation energy", "method": {"name": "r²SCAN", "program": "dft", "known_error": "On alloys and other crystals with few anions or none in our tests, it missed measured formation enthalpies by 0.05 eV per atom and volumes by 1.5% on average. Its competing phases and elements may have used any of our builds. Put on one zero, their energies agreed within 0.13 meV per atom in nine of ten, but about one magnetic run in fifty ended in another state."}, "notes": ["A learned potential took the relaxation's first steps, and DFT finished it. No distortion of lower symmetry was looked for, except any that an order of spins or orbitals brings, so the crystal may be unstable against one.", "The hull is built from a list of measured and predicted phases of these elements, in the same method. Most of those were relaxed by a learned potential and then loosely by DFT, which in a few left the potential's cell as it was.", "In our tests the cohesive energies of 22 transition metals missed by 0.4 eV per atom on average, and a compound carries its elements' errors in proportion.", "The states at the Fermi level are averaged over about 0.1 eV.", "Our list of phases has no other structure of this formula, so none was compared."], "values": {"formation_energy_eV_per_atom": -0.425, "energy_above_hull_meV_per_atom": 0, "cohesive_energy_eV_per_atom": 3.57, "band_gap_eV": 0.0, "states_at_fermi_level_per_eV_per_atom": 0.28, "unenhanced_sommerfeld_coefficient_mJ_per_K2_per_mol_of_atoms": 0.66, "density_g_per_cm3": 5.85, "volume_Å3_per_atom": 14.89, "magnetic_order": "none", "dimensions_of_bonding": 3, "is_polar": false, "nearest_neighbours_Å": {"Ti–Ga": 2.75, "Zn–Al": 2.75}, "neighbours": {"Ti": "4 Ga at 2.75 Å, 4 Al at 2.76 Å and 4 Zn at 2.78 Å [cuboctahedron]", "Zn": "4 Al at 2.75 Å, 4 Ga at 2.76 Å and 4 Ti at 2.78 Å [cuboctahedron]", "Ga": "4 Ti at 2.75 Å, 4 Zn at 2.76 Å and 4 Al at 2.78 Å [cuboctahedron]", "Al": "4 Zn at 2.75 Å, 4 Ti at 2.76 Å and 4 Ga at 2.78 Å [cuboctahedron]"}, "shortest_distances_of_other_pairs_Å": {"Ti–Ti": 3.86, "Zn–Zn": 3.86, "Ga–Ga": 3.86, "Al–Al": 3.86}, "lowest_mixture_of_other_formulas": [{"formula": "TiZnAl2", "space_group": "P4/mmm", "share_of_atoms": 0.4, "formation_energy_eV_per_atom": -0.425, "structure_is_from": "the Materials Project"}, {"formula": "Ti2Zn3Ga3", "space_group": "Pmmm", "share_of_atoms": 0.4, "formation_energy_eV_per_atom": -0.407, "structure_is_by_analogy": true}, {"formula": "TiGa2Al", "space_group": "I-4m2", "share_of_atoms": 0.2, "formation_energy_eV_per_atom": -0.436, "structure_is_from": "OQMD"}], "energy_above_that_mixture_meV_per_atom": -6}, "structure": {"cell": {"a": 3.865, "b": 3.907, "c": 3.944}, "sites": [["Ti", "1a", 0, 0, 0], ["Zn", "1g", 0, 0.5, 0.5], ["Ga", "1f", 0.5, 0.5, 0], ["Al", "1d", 0.5, 0, 0.5]], "relaxed_in": "r²SCAN", "before_relaxation": {"source": "a calculated one from the Alexandria database", "space_group": "Pmmm", "cell": {"a": 3.884, "b": 3.944, "c": 3.982}, "sites": [["Ti", "1a", 0, 0, 0], ["Zn", "1g", 0, 0.5, 0.5], ["Ga", "1f", 0.5, 0.5, 0], ["Al", "1d", 0.5, 0, 0.5]]}}, "notes_on_the_results": {"notes": ["The formation energy is relative to ω-Ti (lower in r²SCAN than its usual form), hcp Zn, α-Ga and fcc Al.", "The relaxed crystal is itself among the listed phases, one from Alexandria.", "No lower state came from starting with parallel or opposed spins. The first, coarse run had moments, which died in the relaxation."]}, "run_times": {"relaxation_and_ground_state": ["The learned potential PET-MAD, first guess at the structure, which DFT may not use (4 atoms): 14 s on 4 vCPUs (Intel Xeon).", "r²SCAN single point, 13 runs: from 7 s (4 atoms, 640 k-points, light settings) to 15 s (8 atoms, 320 k-points, spin-polarised, light settings) on 4 vCPUs (AMD EPYC), summing to 2.2 min.", "r²SCAN relaxation, 3 runs (4 atoms, 5 steps): from 9 s (640 k-points, spin-polarised) to 14 s (3,456 k-points) on 16 vCPUs (AMD EPYC), summing to 33 s.", "r²SCAN single point with band energies (4 atoms, 686 k-points, bands at 559 k-points): 14 s on 4 vCPUs (AMD EPYC).", "Together these used 20 vCPU-minutes."]}}